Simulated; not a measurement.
{"formula": "C4H12FeN10S4", "space_group": "P-1", "property": "orbital make-up of the electronic states", "method": {"name": "r²SCAN+rVV10, with Löwdin's projections of the states", "program": "our DFT code", "known_error": "In our tests on 61 crystals, our DFT code and VASP agreed within 0.05 eV on a centre and 1 point on a share nine times in ten, but another choice of orbitals often changes a share by 10 to 60% of itself, and typically moves a centre by 0.1 eV, or by 0.3 for an early metal's d and 0.7 for a metal's p."}, "notes": ["Our DFT code projects the states on free atoms' orbitals, made orthogonal by Löwdin's method, and our own script averages over energy, so counts and shares are approximate.", "A shell's centre is the mean energy of the middle 80% of its filled states, over all its element's atoms, and its marks are the means around their 10% and 90% points. Its count includes its share of the bonds, so a formally empty shell has one too.", "Energies are from the valence-band top, and states are counted down to −12 eV. A shell may have gaps between its marks, so its centre is a mean and needn't be a level. Weight in a distant band can pull a mark far out, and the centre too.", "The shares of the highest filled and the lowest empty state are means over any states that are degenerate with them. Those within 0.3 eV can differ, since a flatter band nearby can outweigh that state.", "The rest of the states lies in shells that aren't named, such as most elements' outer s, or in no orbital, as between the atoms. Most metals' empty p shells aren't projected on, so their neighbours' counts and shares take in part of that weight.", "The remaining notes are on the crystal's structure and ground state.", "In a crystal of molecules, the gap in r²SCAN+rVV10 was typically 35 to 45% narrower than by G₀W₀ in our tests."], "caution": "Some of these results are doubtful; see the notes after them.", "values": {"filled_shells": {"Fe 3d": {"electrons_per_atom": 6.7, "centre_eV": -1.04, "lower_mark_eV": -5.1, "upper_mark_eV": -0.1}, "C 2p": {"electrons_per_atom": 2.0, "centre_eV": -6.1, "lower_mark_eV": -9.6, "upper_mark_eV": -3.9}, "N 2p": {"electrons_per_atom": 3.6, "centre_eV": -6.71, "lower_mark_eV": -10.6, "upper_mark_eV": -2.4}, "H 1s": {"electrons_per_atom": 0.4, "centre_eV": -8.73, "lower_mark_eV": -11.3, "upper_mark_eV": -3.7}, "S 3p": {"electrons_per_atom": 4.3, "centre_eV": -3.4, "lower_mark_eV": -6.8, "upper_mark_eV": -1.5}}, "shares_within_0.3_eV_of_the_valence_band_top_percent": {"Fe 3d": 75, "S 3p": 14, "C 2p": 6, "N 2p": 4, "H 1s": 1, "the rest": 1}, "shares_within_0.3_eV_of_the_conduction_band_bottom_percent": {"Fe 3d": 60, "S 3p": 18, "N 2p": 5, "H 1s": 3, "C 2p": 2, "the rest": 12}, "shares_of_the_highest_filled_state_percent": {"Fe 3d": 73, "S 3p": 17, "N 2p": 5, "C 2p": 4, "the rest": 1}, "shares_of_the_lowest_empty_state_percent": {"Fe 3d": 56, "S 3p": 16, "N 2p": 5, "H 1s": 5, "C 2p": 3, "the rest": 15}}, "structure": {"cell": {"a": 5.164, "b": 7.783, "c": 8.396, "alpha": 78.96, "beta": 84.48, "gamma": 87.22}, "sites": [["Fe", "1a", 0, 0, 0], ["C", "2i", 0.1123, 0.8588, 0.6867], ["C", "2i", 0.3419, 0.6882, 0.1515], ["N", "2i", 0.0695, 0.6737, 0.5008], ["N", "2i", 0.093, 0.2207, 0.2293], ["N", "2i", 0.1986, 0.1728, 0.0818], ["N", "2i", 0.1951, 0.8102, 0.5458], ["N", "2i", 0.2143, 0.8103, 0.0965], ["H", "2i", -0.015, 0.7219, 0.3958], ["H", "2i", 0.1811, 0.3166, 0.2706], ["H", "2i", 0.2054, 0.58, 0.4784], ["H", "2i", 0.2126, 0.286, -0.0038], ["H", "2i", 0.3556, 0.864, 0.4787], ["H", "2i", 0.3851, 0.1269, 0.1006], ["S", "2i", 0.2612, 0.0185, 0.7558], ["S", "2i", 0.4682, 0.4748, 0.7725]], "relaxed_in": "r²SCAN+rVV10", "starting_structure": "a measured one from the Crystallography Open Database"}, "ground_state": {"method": "r²SCAN+rVV10", "program": "our DFT code", "energy_above_hull_meV_per_atom": 222, "magnetic_order": "none"}, "notes_on_the_results": {"notes": ["What a shell has below the lowest energy that is counted, as in the 2s bands of N, O and F, is left out, so its count can be short. That limit may run through a band here, so the marks and centres of N 2p and H 1s may depend on it.", "The remaining notes are on the crystal's structure and ground state.", "Its volume ends 8% smaller than in the measured structure from which it began. The calculation leaves out thermal and zero-point expansion.", "An atom of Fe has a shortest bond of 1.90 Å, against 2.12 in the starting structure. So it may have ended in a lower spin state than the real crystal's, and then the structure, moments and gap aren't the real one's."]}, "run_times": {"this_property": ["Our DFT code, r²SCAN+rVV10 single point with density of states (31 atoms, 60 k-points, 616-point k-mesh for the density of states): 89 s on 16 vCPUs (Intel Xeon)."]}}